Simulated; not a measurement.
{"formula": "Mg2SnO4", "space_group": "Imma", "property": "point defect", "of": {"defect": "Mg on Sn's site"}, "method": {"name": "DD-RSH-CAM supercell at one k-point, with the atoms held where r²SCAN left them after a search in PBEsol, and corrected for its size", "program": "VASP 6.6.1, with our DFT code for the band gap and the permittivities, and pydefect 0.10.1 for the correction"}, "notes": ["Charges from +4 to −2 were calculated, in a supercell of 84 atoms whose images lie 10.5 Å apart. There, at one mean-value k-point, away from Γ, VASP relaxed 24 defect structures with PBEsol, and then, with r²SCAN, the best at each charge that the defect held. A relaxation stops, often at its first step in the second functional, once it is predicted to gain under 4 meV more in the first or 8 meV in the second, and that gain is counted. One that runs out of steps may have up to 50 meV left. The size correction (after Kumagai and Oba) uses a static permittivity of 7.5 to 8.8 by axis.", "Each charge's spin was chosen at a k-point that splits degenerate levels, and in PBEsol unless another came close there, so a higher one may be the true one. Only the nearest neighbours are listed, so longer bonds may be left out.", "In our tests on nine oxides of Zn, Cd or main-group metals, DD-RSH-CAM's gap was always wider than the measured one, by 0.7 eV on average. So this gap may be too wide, and levels may lie nearer one edge or both than is given.", "The remaining notes are on the crystal's structure and ground state.", "The gap in r²SCAN is typically 20 to 30% too narrow, by our tests."], "caution": "Some of these results are doubtful; see the notes after them.", "values": {"host_band_gap_eV": 6.22, "stable_charges": null, "transition_levels": [{"charges": "+3/+1", "above_valence_band_eV": null, "below_conduction_band_eV": null}, {"charges": "+1/0", "above_valence_band_eV": null, "below_conduction_band_eV": null}, {"charges": "0/-2", "above_valence_band_eV": 3.27, "below_conduction_band_eV": 2.95}]}, "structure": {"cell": {"a": 6.046, "b": 6.216, "c": 8.596}, "sites": [["Mg", "4c", 0.25, 0.25, 0.25], ["Mg", "4e", 0, 0.25, 0.6371], ["Sn", "4a", 0, 0, 0], ["O", "8h", 0, 0.0181, 0.2357], ["O", "8i", 0.2334, 0.25, 0.0037]], "relaxed_in": "r²SCAN", "starting_structure": "a calculated one from the Materials Project"}, "ground_state": {"method": "r²SCAN", "program": "our DFT code", "energy_above_hull_meV_per_atom": 10, "magnetic_order": "none"}, "notes_on_the_results": {"notes": ["VASP then ran DD-RSH-CAM on six of the defect's structures and on the perfect cell, with the atoms held. Those are the states that were stable in r²SCAN or might become so, and the hybrid hasn't tested any other charge. The valence-band top is the perfect cell's highest level, moved by r²SCAN's step from its k-point to the true top, and the gap of 6.2 eV is DD-RSH-CAM's by our DFT code. These values leave out spin–orbit coupling, which hardly changes the ground state's gap. DD-RSH-CAM's share of exact exchange falls from 100% at short range to 31% at long range, which is the inverse of the crystal's electronic permittivity, and is half way between at 0.3 Å.", "The study in r²SCAN has these doubts. At a charge of +1, but for the move of the valence-band top to HSE06's, holes are bound hardly more deeply than in the perfect crystal, if at all, and may lie on the host. So that charge isn't counted. Whether a charge more positive than 0 is stable isn't known, since that turns on an energy that this method can't give. The hybrid ran only on its structures, so a level beside a charge of +1 isn't settled here either.", "At a charge of +2 it was run only without spin, between two states that have spin. So a lower state there may have been missed, and the level that skips it isn't settled.", "As the Fermi level rises through the gap, the defect's charge seems to go from +3 to +1, then 0, then −2. (+3/+1) isn't settled, and came out 0.88 eV above the valence-band top and 5.33 eV below the conduction-band bottom. It takes more than one electron at once, but there the charge +2 lies 0.06 eV higher, so near that a negative U isn't shown. (+1/0) isn't settled, and came out 1.91 eV above the valence-band top and 4.31 eV below the conduction-band bottom. (0/−2) lies 3.27 eV above the valence-band top and 2.95 eV below the conduction-band bottom. It takes more than one electron at once (negative U), and there the charge −1 lies 0.13 eV higher.", "Counting from the valence-band top, the study from r²SCAN's energies, in HSE06's gap of 4.5 eV, has (+1/0) at 0.73 eV; (0/−1) at 1.58 eV; (−1/−2) at 2.07 eV. That puts (+1/0) 3.75 eV, (0/−1) 2.90 eV and (−1/−2) 2.41 eV below HSE06's conduction-band bottom. Not all of that study's levels are settled.", "At a charge of −2, it has 6 O at 2.06 to 2.14 Å, where Sn had 6 O at 2.03 to 2.10 Å. At a charge of 0, with two unpaired electrons and 88% of the atoms' spin on two O, it has 6 O at 2.09 Å, where Sn had 6 O at 2.03 to 2.10 Å. At a charge of +1, with one unpaired electron and 85% of the atoms' spin on one O, it has 6 O at 1.97 to 2.12 Å, where Sn had 6 O at 2.03 to 2.10 Å, and 2 O atoms have moved 0.7 to 0.9 Å off their sites, and two O have formed a bond of 1.53 Å. At a charge of +3, with one unpaired electron and 83% of the atoms' spin on one O, it has 4 O at 1.87 to 2.02 Å, where Sn had 6 O at 2.03 to 2.10 Å (of which 2 O are now 2.66 to 2.74 Å away), and lies 1.0 Å off the site, and one O atom has moved 1.7 Å off its site, and two O have formed a bond of 1.44 Å.", "At a charge of −1, DD-RSH-CAM leaves a force of 2.4 eV/Å, net of any in the perfect cell, on an atom of a localised state that misses being stable by 0.13 eV, so that state might gain up to some tenths of an eV by relaxing.", "In r²SCAN another spin lay about as low at a charge of 0. The hybrid wasn't run with that spin, so such a charge may be more stable than it seems here.", "The remaining notes are on the crystal's structure and ground state.", "The crystal lies 10 meV per atom above another structure of this formula, one from Alexandria in space group P4_122."], "on_the_method": {"known_error": "This sort of defect wasn't checked systematically, but donors' levels deeper than 0.1 eV were 0.4 eV from measured ones on average, and anion vacancies' 0.2 eV."}}, "run_times": {"this_property": ["Our DFT code, r²SCAN DFPT permittivity and Born charges with their ground state (14 atoms, 4×4×4 k-mesh, further k-points of its own for the field's response): 10 s on 16 vCPUs (AMD EPYC).", "Our DFT code, RPA@r²SCAN dielectric matrix at one q-point with its ground state (14 atoms, 4 k-points, 674 empty bands, 150 eV screening cutoff): 13 s on 16 vCPUs (Intel Xeon).", "Our DFT code, DD-RSH-CAM single point (14 atoms, 3×3×3 k-mesh): 22 s on 16 vCPUs (AMD EPYC).", "Our DFT code, DD-RSH-CAM's screened stand-in single point with band energies (14 atoms, 3×3×3 k-mesh, bands at 1 k-point): 21 s on 16 vCPUs (Intel Xeon).", "Our DFT code, r²SCAN single point (14 atoms, 4×4×4 k-mesh): 9 s on 4 vCPUs (AMD EPYC).", "Our DFT code, HSE06 single point with band energies (14 atoms, 3×3×3 k-mesh, bands at 1 k-point): 14 s on 16 vCPUs (AMD EPYC).", "Our DFT code, r²SCAN single point with band energies (14 atoms, 5×5×5 k-mesh, bands at 4 k-points): 11 s on 4 vCPUs (AMD EPYC).", "Our DFT code, r²SCAN DFPT Γ-point phonons, permittivity and Born charges with their ground state (14 atoms, 4×4×4 k-mesh, further k-points of its own for the field's response): 23 s on 16 vCPUs (AMD EPYC).", "pydefect, finite-size charge corrections, 29 runs: 1 to 4 s each on 4 vCPUs, summing to 88 s.", "Its runs, timed or not, include those on the perfect crystal, and the semilocal search for the defect's structures."]}}